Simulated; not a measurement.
{"material": "amorphous Si₅₁C₂₁N₁₅H₁₃ at 2.253 g/cm³", "nominal_atomic_percent": {"C": 21.0, "H": 13.0, "N": 15.0, "Si": 51.0}, "how_its_cells_were_made": "Learned potentials (NEPs) cooled 6 melts of about 110 atoms (starting temperature 3300 to 3700 K) at 7.7 to 31 K/ps, at the stated density. Of several coolings of each, the amorphous one of lowest energy was annealed by the learned potential PET-MAD. The amorphous ones were 6 from the NEP fitted to PBEsol. VASP, in r²SCAN+rVV10 without spin, then relaxed each glass's atoms at 0 K. Springs hindered gas molecules from forming while it was hot. The density is an input. So fast a quench leaves far more dangling bonds than a real film has, and the composition may really crystallise or unmix.", "cell": "Number 6 of 6. One cell's values scatter about the glass's.", "atoms_in_the_cell": {"C": 23, "H": 14, "N": 16, "Si": 55}, "structure": {"method": "A learned potential's quench, last relaxed in r²SCAN+rVV10 by our DFT code.", "cubic_cell_side_angstrom": 11.492, "positions_angstrom": {"C": [[5.83, 5.8, 6.92], [7.15, 8.32, 11.21], [7.75, 8.2, 8.01], [6.88, 11.23, 7.8], [7.51, 1.44, 5.47], [9.41, 0.03, 3.47], [9.61, 9.29, 1.19], [9.65, 1.54, 7.7], [11.46, 2.16, 10.28], [9.42, 10.47, 6.4], [4.37, 9.79, 10.09], [8.64, 3.36, 0.21], [6.97, 1.71, 2.43], [7.83, 5.73, 9.44], [0.34, 10.74, 11.25], [0.55, 10.06, 2.93], [9.2, 10.36, 9.72], [6.71, 4.27, 4.74], [5.04, 6.86, 9.7], [7.27, 9.63, 5.08], [5.97, 2.7, 7.7], [4.85, 10.47, 3.06], [5.2, 7.37, 4.06]], "H": [[1.47, 0.91, 1.69], [5.12, 2.14, 4.3], [6.22, 5.95, 1.72], [3.3, 5.29, 5.84], [5.21, 9.25, 7.67], [2.83, 7.48, 5.56], [2.87, 6.03, 3.51], [0.12, 1.72, 3.08], [11.07, 2.77, 1.37], [0.31, 3.15, 7.69], [11.02, 5.03, 5.5], [4.9, 0.58, 6.13], [4.03, 9.67, 5.53], [6.57, 4.28, 1.78]], "N": [[4.74, 8.1, 1.16], [7.25, 10.8, 1.5], [2.9, 8.72, 3.3], [9.53, 0.72, 0.71], [0.53, 11.43, 8.21], [0.12, 0.48, 5.39], [7.87, 6.67, 4.92], [4.91, 0.62, 0.49], [8.45, 4.26, 6.71], [9.85, 8.64, 4.12], [9.84, 4.14, 9.12], [2.63, 0.65, 10.2], [2.84, 10.31, 0.96], [7.18, 8.35, 2.7], [10.02, 2.7, 4.91], [0.62, 9.43, 5.99]], "Si": [[3.36, 7.25, 4.2], [10.73, 2.75, 8.66], [9.54, 7.54, 7.57], [1.01, 10.63, 4.74], [8.21, 8.19, 4.23], [2.77, 9.07, 9.19], [0.95, 9.75, 7.75], [3.27, 2.3, 10.03], [6.58, 2.46, 4.13], [5.83, 0.22, 1.91], [10.59, 8.94, 9.12], [1.37, 3.49, 10.39], [5.93, 9.21, 3.96], [8.21, 6.69, 11.07], [3.97, 5.37, 7.17], [8.94, 2.47, 6.23], [6.53, 6.7, 8.47], [10.15, 2.32, 0.29], [6.18, 1.08, 6.74], [8.39, 0.55, 2.02], [4.35, 3.46, 8.38], [1.26, 10.96, 1.4], [10.69, 1.31, 4.15], [5.36, 2.18, 11.18], [5.74, 10.09, 8.8], [1.08, 8.14, 3.05], [8.38, 0.47, 8.78], [6.92, 2.3, 9.38], [0.9, 9.03, 10.65], [3.7, 11.14, 11.17], [2.1, 5.61, 10.8], [7.76, 9.21, 1.22], [5.28, 8.24, 10.94], [0.95, 7.26, 0.7], [5.8, 7.24, 2.28], [7.7, 9.76, 6.9], [3.32, 6.8, 8.94], [9.98, 10.72, 11.43], [6.63, 4.11, 6.65], [3.82, 9.34, 1.93], [0.88, 0.49, 9.92], [8.37, 11.25, 4.97], [10.39, 8.95, 5.82], [3.37, 10.24, 4.31], [4.65, 5.06, 10.49], [10.16, 7.66, 0.27], [8.5, 5.03, 4.89], [8.32, 3.99, 10.07], [10.21, 9.88, 2.9], [7.69, 9.2, 9.66], [10.76, 0.24, 6.97], [9.13, 5.29, 8.1], [7.06, 3.06, 1.1], [6.2, 6.12, 5.08], [10.6, 4.33, 4.18]]}}, "density": {"method": "It's an input.", "g_per_cm3": 2.25}, "pressure": {"method": "The static pressure at that density, in r²SCAN+rVV10 by our DFT code.", "known_error": "It was within 1.5 GPa of VASP's in 19 films. It depends on the quench, and isn't a prediction of a deposited film's stress.", "gpa": -3.0}, "thermal_conductivity": {"method": "Calculated by the harmonic theory of Allen and Feldman, in r²SCAN+rVV10 without spin, by our plane-wave PAW DFT code. That relaxed the cell's atoms again at its volume, to 0.003 eV/Å, and found its force constants by perturbation theory, at 500 eV and the k-point (¼, ¼, ¼). They were interpolated to 4×4×4 wavevectors. The long-ranged forces of the Born charges are left out in this cell, where the filled and empty levels at that k-point, which may be a defect's, lie within 0.5 eV, and the levels there are smeared by 0.05 eV. A mode's diffusivity sums its couplings to the others by the heat flux, and we gave that sum's delta function a Gaussian's standard deviation of 1.6 meV, which is four spacings of the lower half of the modes. The modes have Bose–Einstein statistics, and the structure is frozen at every temperature. Anharmonicity, the long free paths of sound waves, any electrons' heat and a film's interfaces are left out.", "known_error": "It failed its check, and can read far too low. For 17 films of silicon nitride, silicon and carbon at room temperature, it gave a median 0.7 of the measured value, and 0.4 to 1.0 for eight in ten. It told them apart no better than one constant does. Hydrogenated silicon came out at a third of the measured value, and a bulk diamond-like carbon at under a tenth. Three carbon films read 0.8 to 1.5 at room temperature, and 0.4 to 0.9 at 100 K.", "cautions": ["Some of these results are doubtful; see the notes after them."], "at_300_k_w_per_m_k": 0.754, "along_x_y_and_z_at_300_k_w_per_m_k": [0.739, 0.729, 0.793], "by_temperature_w_per_m_k": {"100 K": 0.335, "150 K": 0.5, "200 K": 0.616, "250 K": 0.697, "300 K": 0.754, "400 K": 0.825, "500 K": 0.866, "600 K": 0.89}, "notes_on_the_results": {"cautions": ["In this cell, halving or doubling the Gaussian changes the value at 100 K by 12%."]}}, "run_times": ["r²SCAN+rVV10 relaxation, perturbation theory and Allen–Feldman sums in our DFT code (108 atoms): 1,441 s on 16 vCPUs (AMD EPYC)."]}